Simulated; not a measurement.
{"formula": "PdPt2Se4", "space_group": "Fd-3m", "property": "plasma frequency and Fermi velocity", "method": {"name": "r²SCAN", "program": "The DFT code and BoltzTraP2 26.3.1", "known_error": "In our tests on 28 metals, its plasma frequencies missed the measured ones by 13% in the median and were mostly too high, most of all in the magnets Fe and FeSn, at 1.7 and 2.6 times the measured."}, "notes": ["BoltzTraP2 interpolated the bands from 195 irreducible k-points. The sums over the Fermi surface are at 300 K, without spin–orbit coupling. The plasma frequency is Drude's, unscreened. All electrons are taken to have one mean free path λ, which isn't calculated. Correlations that make electrons heavier are left out."], "caution": "Some of these results are doubtful; see the notes after them.", "structure": {"origin_choice": 2, "cell": {"a": 10.554}, "sites": [["Pd", "8a", 0.125, 0.125, 0.125], ["Pt", "16d", 0.5, 0.5, 0.5], ["Se", "32e", 0.2611, 0.2611, 0.2611]], "relaxed_in": "r²SCAN", "starting_structure": "a calculated one from the Alexandria database"}, "values": {"plasma_frequency_eV": 1.39, "rms_fermi_velocity_1e5_m_per_s": 2.9, "resistivity_times_mean_free_path_1e-16_ohm_m2": 83.6}, "ground_state": {"method": "r²SCAN", "program": "dft", "energy_above_hull_meV_per_atom": 21, "magnetic_order": "none"}, "notes_on_the_results": {"notes": ["On their own k-mesh, these sums have 0.18 states per eV and atom at the Fermi level.", "In this method it has few carriers, whose number rests on a slight overlap of the bands, so these figures are only rough."]}, "run_times": {"this_property": ["r²SCAN single point with band energies, 2 runs (14 atoms, 6×6×6 k-mesh): 20 s (bands at 20 k-points) and 25 s (bands at 35 k-points) on 4 vCPUs (AMD EPYC).", "r²SCAN single point with band energies, 5 runs (14 atoms, 6×6×6 k-mesh): from 12 s (bands at 73 k-points) to 35 s (bands at 320 k-points) on 16 vCPUs (AMD EPYC), summing to 2.0 min.", "BoltzTraP2, band interpolation and Boltzmann transport, 4 runs (14 atoms, 7 bands): from 2 s (20 irreducible k-points) to 3 s (195 irreducible k-points) on 4 vCPUs (Intel Xeon), summing to 11 s.", "Together these used 36 vCPU-minutes."]}}